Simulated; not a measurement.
{"formula": "Gd2ReO5", "space_group": "P4/n", "property": "infrared spectrum", "method": {"name": "r²SCAN, from the harmonic vibrations at Γ and the Born charges, with those charges from Berry phases, and with the electronic permittivity in HSE06", "program": "dft", "known_error": "In our tests of r²SCAN on 200 measured infrared and Raman lines of 41 crystals, half of the frequencies were within 1.6% and nine in ten within 7%, soft ones worst, but no intensity was compared with a measurement; none of those tests was on a magnet."}, "notes": ["In our tests HSE06's electronic permittivity was 5% below the measured one in MnO, and 7 to 25% below PBEsol+U's in four oxides.", "By symmetry, the optical modes are 11Ag + 11Bg + 13Eg, seen in Raman spectra alone; 12Au + 12Eu, seen in infrared spectra alone; and 9Bu, seen in neither.", "Only a few kinds of bond are examined in naming a mode's motion, so it may also stretch others.", "The magnetic order has less symmetry than the atoms, and the modes are averaged over its domains, so any splitting that it causes is left out.", "The lines are at their harmonic, transverse frequencies. Stability away from Γ wasn't calculated. Intensities are areas, averaged over directions and for a mole of the formula as it's written. A relative one has the largest as 100, and is null where symmetry forbids the line. Brackets give the direction of the field that is absorbed. Only the main shares of the kinetic energy are given.", "The values leave out spin–orbit coupling.", "The remaining notes are on the crystal's structure and ground state.", "The gap in r²SCAN is typically 20 to 30% too narrow, by our tests.", "With spin–orbit coupling a gap in r²SCAN is usually too narrow, so it needn't be nearer the real one than the gap without.", "r²SCAN can choose the wrong magnetic order, or give one to a crystal that really has none."], "caution": "The crystal's structure or ground state is in some doubt; see the notes after the results.", "structure": {"origin_choice": 2, "cell": {"a": 8.577, "c": 5.712}, "sites": [["Gd", "8g", 0.0998, 0.6085, 0.2495], ["Re", "2c", 0.25, 0.25, 0.1511], ["Re", "2c", 0.25, 0.25, 0.5413], ["O", "2a", 0.25, 0.75, 0], ["O", "2b", 0.25, 0.75, 0.5], ["O", "8g", 0.0497, 0.1592, 0.6027], ["O", "8g", 0.0497, 0.3428, 0.0984]], "relaxed_in": "r²SCAN", "starting_structure": "a measured one from the Crystallography Open Database"}, "values": {"infrared_active_lines": 24, "strongest_line_cm-1": 583, "its_intensity_km_per_mol": 1520, "total_intensity_km_per_mol": 7287, "highest_polar_longitudinal_frequency_cm-1": 777, "lines": [{"frequency_cm-1": 62, "symmetry": "Eg", "relative_intensity": null, "raman_active": true, "kinetic_energy": "Gd 56%, Re 38%"}, {"frequency_cm-1": 87, "symmetry": "Eu (⊥ c)", "relative_intensity": 5, "raman_active": false, "kinetic_energy": "Gd 80%"}, {"frequency_cm-1": 90, "symmetry": "Ag", "relative_intensity": null, "raman_active": true, "kinetic_energy": "Re 84%", "motion": "shifts ReO₄ groups"}, {"frequency_cm-1": 91, "symmetry": "Au (∥ c)", "relative_intensity": 8, "raman_active": false, "kinetic_energy": "Re 43%, Gd 42%, O 15%"}, {"frequency_cm-1": 92, "symmetry": "Bg", "relative_intensity": null, "raman_active": true, "kinetic_energy": "Gd 96%"}, {"frequency_cm-1": 97, "symmetry": "Bu", "relative_intensity": null, "raman_active": false, "kinetic_energy": "Gd 100%"}, {"frequency_cm-1": 100, "symmetry": "Ag", "relative_intensity": null, "raman_active": true, "kinetic_energy": "Gd 96%"}, {"frequency_cm-1": 104, "symmetry": "Eu (⊥ c)", "relative_intensity": 0, "raman_active": false, "kinetic_energy": "Gd 86%"}, {"frequency_cm-1": 106, "symmetry": "Eg", "relative_intensity": null, "raman_active": true, "kinetic_energy": "Gd 65%, Re 29%"}, {"frequency_cm-1": 113, "symmetry": "Bg", "relative_intensity": null, "raman_active": true, "kinetic_energy": "Gd 96%"}, {"frequency_cm-1": 123, "symmetry": "Eg", "relative_intensity": null, "raman_active": true, "kinetic_energy": "Gd 93%"}, {"frequency_cm-1": 126, "symmetry": "Au (∥ c)", "relative_intensity": 0, "raman_active": false, "kinetic_energy": "Gd 89%"}, {"frequency_cm-1": 134, "symmetry": "Eu (⊥ c)", "relative_intensity": 8, "raman_active": false, "kinetic_energy": "Re 53%, O 28%, Gd 19%", "motion": "shifts ReO₄ groups"}, {"frequency_cm-1": 138, "symmetry": "Eg", "relative_intensity": null, "raman_active": true, "kinetic_energy": "Re 40%, Gd 36%, O 24%"}, {"frequency_cm-1": 152, "symmetry": "Bg", "relative_intensity": null, "raman_active": true, "kinetic_energy": "Gd 98%"}, {"frequency_cm-1": 152, "symmetry": "Au (∥ c)", "relative_intensity": 0, "raman_active": false, "kinetic_energy": "Gd 75%, O 19%"}, {"frequency_cm-1": 155, "symmetry": "Eg", "relative_intensity": null, "raman_active": true, "kinetic_energy": "Re 44%, Gd 40%, O 16%", "motion": "shifts ReO₄ groups"}, {"frequency_cm-1": 160, "symmetry": "Eu (⊥ c)", "relative_intensity": 31, "raman_active": false, "kinetic_energy": "Re 44%, Gd 42%"}, {"frequency_cm-1": 160, "symmetry": "Bu", "relative_intensity": null, "raman_active": false, "kinetic_energy": "Gd 97%"}, {"frequency_cm-1": 182, "symmetry": "Ag", "relative_intensity": null, "raman_active": true, "kinetic_energy": "Gd 92%"}, {"frequency_cm-1": 184, "symmetry": "Bu", "relative_intensity": null, "raman_active": false, "kinetic_energy": "Gd 90%"}, {"frequency_cm-1": 203, "symmetry": "Ag", "relative_intensity": null, "raman_active": true, "kinetic_energy": "Gd 94%"}, {"frequency_cm-1": 214, "symmetry": "Au (∥ c)", "relative_intensity": 0, "raman_active": false, "kinetic_energy": "O 81%, Gd 18%", "motion": "turns ReO₄ groups"}, {"frequency_cm-1": 239, "symmetry": "Ag", "relative_intensity": null, "raman_active": true, "kinetic_energy": "O 86%", "motion": "turns ReO₄ groups"}, {"frequency_cm-1": 246, "symmetry": "Au (∥ c)", "relative_intensity": 1, "raman_active": false, "kinetic_energy": "O 83%, Gd 15%", "motion": "turns ReO₄ groups"}, {"frequency_cm-1": 257, "symmetry": "Eu (⊥ c)", "relative_intensity": 10, "raman_active": false, "kinetic_energy": "O 82%", "motion": "turns ReO₄ groups"}, {"frequency_cm-1": 268, "symmetry": "Bu", "relative_intensity": null, "raman_active": false, "kinetic_energy": "O 90%", "motion": "bends ReO₄ groups"}, {"frequency_cm-1": 269, "symmetry": "Eg", "relative_intensity": null, "raman_active": true, "kinetic_energy": "O 89%", "motion": "turns ReO₄ groups"}, {"frequency_cm-1": 272, "symmetry": "Ag", "relative_intensity": null, "raman_active": true, "kinetic_energy": "O 98%", "motion": "turns ReO₄ groups"}, {"frequency_cm-1": 273, "symmetry": "Bg", "relative_intensity": null, "raman_active": true, "kinetic_energy": "O 97%", "motion": "bends ReO₄ groups"}, {"frequency_cm-1": 280, "symmetry": "Eu (⊥ c)", "relative_intensity": 70, "raman_active": false, "kinetic_energy": "O 85%", "motion": "stretches Gd–O"}, {"frequency_cm-1": 281, "symmetry": "Eg", "relative_intensity": null, "raman_active": true, "kinetic_energy": "O 89%", "motion": "turns ReO₄ groups"}, {"frequency_cm-1": 290, "symmetry": "Bu", "relative_intensity": null, "raman_active": false, "kinetic_energy": "O 99%", "motion": "bends ReO₄ groups"}, {"frequency_cm-1": 290, "symmetry": "Ag", "relative_intensity": null, "raman_active": true, "kinetic_energy": "O 50%, Re 49%", "motion": "shifts ReO₄ groups"}, {"frequency_cm-1": 292, "symmetry": "Bg", "relative_intensity": null, "raman_active": true, "kinetic_energy": "O 98%", "motion": "bends ReO₄ groups"}, {"frequency_cm-1": 298, "symmetry": "Eu (⊥ c)", "relative_intensity": 3, "raman_active": false, "kinetic_energy": "O 90%", "motion": "bends ReO₄ groups"}, {"frequency_cm-1": 308, "symmetry": "Au (∥ c)", "relative_intensity": 1, "raman_active": false, "kinetic_energy": "Re 61%, O 39%", "motion": "shifts ReO₄ groups"}, {"frequency_cm-1": 321, "symmetry": "Au (∥ c)", "relative_intensity": 20, "raman_active": false, "kinetic_energy": "O 80%, Re 18%", "motion": "bends ReO₄ groups"}, {"frequency_cm-1": 324, "symmetry": "Eg", "relative_intensity": null, "raman_active": true, "kinetic_energy": "O 89%", "motion": "bends ReO₄ groups"}, {"frequency_cm-1": 332, "symmetry": "Ag", "relative_intensity": null, "raman_active": true, "kinetic_energy": "O 83%, Re 16%", "motion": "bends ReO₄ groups"}, {"frequency_cm-1": 333, "symmetry": "Eg", "relative_intensity": null, "raman_active": true, "kinetic_energy": "O 92%", "motion": "stretches Gd–O"}, {"frequency_cm-1": 336, "symmetry": "Eu (⊥ c)", "relative_intensity": 69, "raman_active": false, "kinetic_energy": "O 93%", "motion": "stretches Gd–O"}, {"frequency_cm-1": 354, "symmetry": "Bg", "relative_intensity": null, "raman_active": true, "kinetic_energy": "O 95%", "motion": "stretches Gd–O"}, {"frequency_cm-1": 361, "symmetry": "Au (∥ c)", "relative_intensity": 32, "raman_active": false, "kinetic_energy": "O 96%", "motion": "stretches Gd–O"}, {"frequency_cm-1": 398, "symmetry": "Ag", "relative_intensity": null, "raman_active": true, "kinetic_energy": "O 57%, Re 42%", "motion": "bends ReO₄ groups"}, {"frequency_cm-1": 401, "symmetry": "Eu (⊥ c)", "relative_intensity": 41, "raman_active": false, "kinetic_energy": "O 97%", "motion": "stretches Gd–O"}, {"frequency_cm-1": 407, "symmetry": "Au (∥ c)", "relative_intensity": 0, "raman_active": false, "kinetic_energy": "O 68%, Re 31%", "motion": "bends ReO₄ groups"}, {"frequency_cm-1": 418, "symmetry": "Eg", "relative_intensity": null, "raman_active": true, "kinetic_energy": "O 98%", "motion": "stretches Gd–O"}, {"frequency_cm-1": 447, "symmetry": "Bu", "relative_intensity": null, "raman_active": false, "kinetic_energy": "O 100%", "motion": "bends ReO₄ groups"}, {"frequency_cm-1": 454, "symmetry": "Bg", "relative_intensity": null, "raman_active": true, "kinetic_energy": "O 100%", "motion": "bends ReO₄ groups"}, {"frequency_cm-1": 460, "symmetry": "Eg", "relative_intensity": null, "raman_active": true, "kinetic_energy": "O 99%", "motion": "stretches Gd–O"}, {"frequency_cm-1": 466, "symmetry": "Eu (⊥ c)", "relative_intensity": 25, "raman_active": false, "kinetic_energy": "O 97%", "motion": "stretches Gd–O"}, {"frequency_cm-1": 468, "symmetry": "Bg", "relative_intensity": null, "raman_active": true, "kinetic_energy": "O 100%", "motion": "bends ReO₄ groups"}, {"frequency_cm-1": 503, "symmetry": "Bu", "relative_intensity": null, "raman_active": false, "kinetic_energy": "O 99%", "motion": "bends ReO₄ groups"}, {"frequency_cm-1": 543, "symmetry": "Au (∥ c)", "relative_intensity": 2, "raman_active": false, "kinetic_energy": "O 99%", "motion": "stretches Gd–O"}, {"frequency_cm-1": 557, "symmetry": "Bg", "relative_intensity": null, "raman_active": true, "kinetic_energy": "O 100%", "motion": "stretches Gd–O"}, {"frequency_cm-1": 573, "symmetry": "Bu", "relative_intensity": null, "raman_active": false, "kinetic_energy": "O 100%", "motion": "stretches Re–O antisymmetrically"}, {"frequency_cm-1": 580, "symmetry": "Bg", "relative_intensity": null, "raman_active": true, "kinetic_energy": "O 100%", "motion": "stretches Re–O antisymmetrically"}, {"frequency_cm-1": 583, "symmetry": "Eu (⊥ c)", "relative_intensity": 100, "raman_active": false, "kinetic_energy": "O 93%", "motion": "stretches Re–O antisymmetrically"}, {"frequency_cm-1": 593, "symmetry": "Eg", "relative_intensity": null, "raman_active": true, "kinetic_energy": "O 95%", "motion": "stretches Re–O antisymmetrically"}, {"frequency_cm-1": 629, "symmetry": "Eu (⊥ c)", "relative_intensity": 21, "raman_active": false, "kinetic_energy": "O 95%", "motion": "stretches Re–O antisymmetrically"}, {"frequency_cm-1": 629, "symmetry": "Bu", "relative_intensity": null, "raman_active": false, "kinetic_energy": "O 98%", "motion": "stretches Re–O antisymmetrically"}, {"frequency_cm-1": 644, "symmetry": "Bg", "relative_intensity": null, "raman_active": true, "kinetic_energy": "O 99%", "motion": "stretches Re–O antisymmetrically"}, {"frequency_cm-1": 672, "symmetry": "Ag", "relative_intensity": null, "raman_active": true, "kinetic_energy": "O 97%", "motion": "stretches Re–O symmetrically"}, {"frequency_cm-1": 685, "symmetry": "Au (∥ c)", "relative_intensity": 30, "raman_active": false, "kinetic_energy": "O 98%", "motion": "stretches Re–O symmetrically"}, {"frequency_cm-1": 700, "symmetry": "Eg", "relative_intensity": null, "raman_active": true, "kinetic_energy": "O 92%", "motion": "stretches Re–O antisymmetrically"}, {"frequency_cm-1": 773, "symmetry": "Au (∥ c)", "relative_intensity": 2, "raman_active": false, "kinetic_energy": "O 99%", "motion": "stretches Re–O symmetrically"}, {"frequency_cm-1": 780, "symmetry": "Ag", "relative_intensity": null, "raman_active": true, "kinetic_energy": "O 99%", "motion": "stretches Re–O symmetrically"}]}, "ground_state": {"method": "r²SCAN", "program": "dft", "energy_above_hull_meV_per_atom": 0, "magnetic_order": "antiferromagnetic"}, "notes_on_the_results": {"notes": ["The Born charges, as means over directions and each element's atoms, are 4.14 for Gd, 3.83 for Re and −2.42 for O. A line's dipole needn't follow from the mean Born charges, since their principal values run from 0.43 to 5.69 for Re and from −4.00 to −1.10 for O.", "The remaining notes are on the crystal's structure and ground state.", "The ground state's band edges weren't searched for again with spin–orbit coupling, so its gap with that may be too wide."]}, "run_times": {"this_property": ["r²SCAN finite-difference Γ-point phonons with their ground state (32 atoms, 54 k-points, spin-polarised): 82 min on 16 vCPUs (Intel Xeon).", "r²SCAN single point with Berry-phase polarisation, 49 runs (32 atoms, 175 k-points, spin-polarised): 1.7 to 8.0 min each on 16 vCPUs, summing to 3.8 h.", "HSE06 single point (32 atoms, 24 k-points, spin-polarised): 7.1 min on 16 vCPUs (Intel Xeon).", "HSE06 DFPT permittivity and Born charges with their ground state (32 atoms, 24 k-points, further k-points of its own for the field's response, spin-polarised): 21 min on 32 vCPUs (AMD EPYC).", "Together these used 96 vCPU-hours."]}}